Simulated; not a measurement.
{"formula": "Cr2Rh6Pt", "space_group": "C2/m", "property": "plasma frequency and Fermi velocity", "method": {"name": "r²SCAN", "program": "The DFT code and BoltzTraP2 26.3.1", "known_error": "In our tests on 28 metals, its plasma frequencies missed the measured ones by 13% in the median and were mostly too high, most of all in the magnets Fe and FeSn, at 1.7 and 2.6 times the measured."}, "notes": ["The sums over the Fermi surface are at 300 K, without spin–orbit coupling. The plasma frequency is Drude's, unscreened. All electrons are taken to have one mean free path λ, which isn't calculated. Correlations that make electrons heavier are left out.", "These are the figures of the magnetic order that is given, and can change much with that order.", "The remaining notes are on the crystal's structure and ground state.", "r²SCAN puts the magnetic metals Cr, Fe and Co too low in energy beside many of their compounds, so one that has been made can seem unstable, most of all where that element is among its competing phases.", "r²SCAN can give a metal moments that are too large, or that the real one lacks, and can choose the wrong order."], "caution": "Some of these results are doubtful; see the notes after them.", "structure": {"cell": {"a": 8.507, "b": 3.814, "c": 8.068, "beta": 108.6}, "sites": [["Cr", "4i", 0.3328, 0, 0.7771], ["Rh", "4i", 0.0022, 0, 0.6662], ["Rh", "4i", 0.3324, 0, 0.4477], ["Rh", "4i", 0.3357, 0, 0.1136], ["Pt", "2a", 0, 0, 0]], "relaxed_in": "r²SCAN", "starting_structure": "a calculated one from the Alexandria database"}, "values": {"plasma_frequency_eV": 3.14, "rms_fermi_velocity_1e5_m_per_s": 2.25, "resistivity_times_mean_free_path_1e-16_ohm_m2": 12.4, "lowest_plasma_frequency_eV": 2.83, "highest_plasma_frequency_eV": 3.37, "resistivity_times_mean_free_path_along_best_axis_1e-16_ohm_m2": 10.7, "resistivity_times_mean_free_path_along_worst_axis_1e-16_ohm_m2": 14.9}, "ground_state": {"method": "r²SCAN", "program": "dft", "energy_above_hull_meV_per_atom": 46, "magnetic_order": "antiferromagnetic"}, "notes_on_the_results": {"notes": ["The plasma frequency is 3.37 eV along b, 3.18 at 13° from c and 2.83 at 13° from the normal to the bc plane, with a root mean square of 3.14. On their own k-mesh, these sums have 1.03 states per eV and atom at the Fermi level.", "The resistivity times λ is 10.7 × 10⁻¹⁶ Ω m² along b, 12.2 at 10° from [10−1] and 14.9 at 7° from [101], with a harmonic mean of 12.4.", "A check of the slopes at some points suggests that the interpolation makes the plasma frequency about 3% too low."]}, "run_times": {"this_property": ["r²SCAN single point with band energies, 82 runs (18 atoms, 350 k-points, spin-polarised): from 35 s (bands at 88 k-points) to 2.4 min (bands at 291 k-points) on 16 vCPUs, summing to 1.7 h.", "BoltzTraP2, band interpolation and Boltzmann transport, 4 runs (18 atoms): from 7 s (30 bands, 88 irreducible k-points) to 23 s (32 bands, 1,647 irreducible k-points) on 4 vCPUs (AMD EPYC), summing to 45 s.", "BoltzTraP2, band interpolation and Boltzmann transport, 2 runs (18 atoms, 32 bands): 62 s (4,663 irreducible k-points) and 9.8 min (13,376 irreducible k-points) on 32 vCPUs.", "Together these used 33 vCPU-hours."]}}